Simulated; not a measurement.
{"subject": "Diffusion of one P adatom on W(100)", "series": ["Adatoms on W(100), in which the adatom changes", "P adatoms on metals' bcc (100) faces, in which the substrate's metal changes"], "substrate": "The cell has W₉₆ and one adatom, in 12.65 × 12.65 Å at 90°, and is 23.4 Å high. It was cut from the bcc crystal (a = 3.162 Å in r²SCAN+rVV10), and its lowest 32 atoms are held. The clean slab was relaxed in each semilocal method, also from one random shake, after which it distorted by up to 0.27 Å in r²SCAN+rVV10 (which lowers the cell by 1.60 eV). Each method keeps its own lowest structure, and the others' began from r²SCAN+rVV10's. No other reconstruction was tried, whatever the real face does.", "method": {"r²SCAN+rVV10": "Plane-wave PAW in the DFT code, with a cutoff of 450 eV (the middle of a smooth one), 3 × 3 k-points centred on Γ, Gaussian smearing of 0.15 eV extrapolated to zero, and a dipole correction. Sites and saddles were run without spin, unless a test of each found a lower magnetic state. Each site and saddle is converged to 0.03 eV/Å on DFT's own forces, and each saddle's DFT curvature along its path is negative or nearly zero, unless a doubt says otherwise. Forces had an SCF tolerance of 1e-6 eV an atom, which is looser than the default. Each energy had the default, and the program's search for lower electronic states. In a magnetic slab that search keeps the order of the slab's moments.", "PBEsol": "Converged in the same way at its own lattice constant (-0.2%), with a cutoff of 420 eV. Its points began at r²SCAN+rVV10's, and it had no search of its own for other sites or paths.", "RPBE": "Converged in the same way at its own lattice constant (+1.1%), with a cutoff of 420 eV. Its points began at r²SCAN+rVV10's, and it had no search of its own for other sites or paths.", "search": "The learned potential PET-MAD-S v1.6.0 and then PET-OMat-S v1.0.0, corrected to this case's 23 r²SCAN+rVV10 points, proposed the structures. From 9 unlike places it found 2 sites and traced 4 paths between sites. Exchange with the surface's atoms isn't covered. Every energy here is DFT's, but which sites a saddle joins, and the stability of each point in other directions, rest on that corrected potential.", "left_out": "The energies have no zero-point or thermal part, and no spin–orbit coupling. The cell is neutral, and the surface has no defects but those named."}, "known_errors": ["Against 87 measured barriers on flat faces, mostly of metals, r²SCAN+rVV10's median error is 26% (0.08 eV), more often too high than too low, which misses our mark of 20%. Between cases that share an adatom or a substrate and differ by over 0.1 eV, it has the right order in 169 of 186 pairs, with a mean error of 47% of the mean difference. The measurements have errors too, and those of different laboratories sometimes differ severalfold. On the 67 that all three have, the median errors are 25% in r²SCAN+rVV10, 26% in PBEsol and 19% in RPBE.", "Against 26 measured adsorption energies of metal atoms, nearly all on metals, r²SCAN+rVV10's median error is 26% (0.53 eV; always guessing the measured median gives 15%), and it binds too strongly in 21. That misses our mark of 10%.", "A harder search from other starts, begun on another potential, was made for 24 random cases of this sort. It changed none of 31 barriers by over 0.03 eV, and 2 more had a value in only one of the searches. Rearranged structures are only met by chance, and it met one over 0.1 eV below the usual search's lowest in 1 of those cases. In one its lowest site was 1.6 eV (20%) higher.", "In 15 random cases on flat metals, two more layers with a finer k-mesh and more vacuum changed barriers by a mean of 0.01 eV (2% of their mean size) and at most 0.03 eV, and adsorption energies by a mean of 0.04 eV (1% or less of their mean size) and at most 0.14 eV. In 1 case the larger cell gave no barrier. In one more the two cells' lowest sites were unlike structures, 2.8 eV apart.", "In 11 random cases on flat metals, a wider cell changed barriers by a mean of 0.01 eV (3% of their mean size) and at most 0.07 eV, and adsorption energies by a mean of 0.04 eV (1% of their mean size) and at most 0.11 eV. In one more the two cells' lowest sites were unlike structures, 1.1 eV apart."], "meanings": "An adsorption energy is from the clean slab and the free atom, and is negative where the atom binds. A barrier for hopping is the highest saddle on the lowest route that was found from the adatom's lowest site to a copy of it, less that site's energy. A structure counts as rearranged, and not as a site, if an atom of the slab has left its place, or if the adatom lies over 2 Å below where it would touch the slab from above (by covalent radii).", "doubts": ["Some of these results are doubtful; see the notes after them."], "energies_eV": {"barrier for hopping, in the easiest direction": {"r²SCAN+rVV10": 1.912, "PBEsol": 1.922, "RPBE": 1.672}, "barrier for hopping, in any other direction": {"r²SCAN+rVV10": 1.923, "PBEsol": 1.955, "RPBE": 1.672}, "adsorption energy": {"r²SCAN+rVV10": -7.179, "PBEsol": -7.359, "RPBE": -6.344}}, "agreement_between_methods": ["The barrier for hopping spans 0.250 eV among these 3 methods, or 14% of their mean size.", "The adsorption energy spans 1.015 eV among these 3 methods, or 15% of their mean size.", "They agree on the sign of each energy that more than one of them gives."], "rates_per_second": {"about": "At 25, 100, 250 and 400 °C, for crossing one copy of that saddle from the site that its barrier counts from, by transition-state theory with no tunnelling or recrossing. Every method takes r²SCAN+rVV10's prefactors, which treat the adatom alone, on a held slab, as a quantum harmonic oscillator. The prefactors haven't been checked against measurements, and an error of 0.1 eV in a barrier changes a rate 49-fold at 25 °C and 5.6-fold at 400 °C.", "hopping, in the easiest direction": {"prefactor": "9.9e12, 9.6e12, 9.4e12, 9.3e12 (from vibrations of 8.6, 8.8 and 9.1 THz at the site, and 7.5 and 10.1 THz across the saddle)", "r²SCAN+rVV10": "4.7e-20, 1.4e-13, 3.6e-6, 4.5e-2", "PBEsol": "3.2e-20, 1.1e-13, 2.9e-6, 3.8e-2", "RPBE": "5.4e-16, 2.5e-10, 7.3e-4, 2.8e0", "fastest_over_slowest": "1.7e4, 2.4e3, 2.6e2, 74"}, "hopping, in any other direction": {"prefactor": "8.9e12, 8.7e12, 8.5e12, 8.4e12 (from vibrations of 8.6, 8.8 and 9.1 THz at the site, and 7.7 and 10.9 THz across the saddle)", "r²SCAN+rVV10": "2.8e-20, 9.2e-14, 2.5e-6, 3.4e-2", "PBEsol": "8.0e-21, 3.4e-14, 1.2e-6, 1.9e-2", "RPBE": "4.8e-16, 2.3e-10, 6.6e-4, 2.6e0", "fastest_over_slowest": "6.1e4, 6.6e3, 5.3e2, 1.3e2"}}, "routes_in_r²SCAN+rVV10": {"barrier for hopping, in the easiest direction": "On the corrected potential the route has 2 moves, of 3.1 and 3.1 Å, and advances by (3.2, 3.2) Å.", "barrier for hopping, in any other direction": "On the corrected potential the route has 2 moves, of 3.1 and 3.3 Å, and advances by (-3.2, 3.2) Å."}, "sites_and_saddles_in_r²SCAN+rVV10": {"lowest site": {"place": "0.2 Å from a fourfold hollow", "nearest_neighbours_A": "1 W at 2.48, 2 W at 2.50, 1 W at 2.52, 1 W at 2.60", "height_over_the_clean_slab's_outermost_atom_A": 1.08, "most_displaced_atom_of_the_slab": "W, by 0.18 Å", "adatom's_Bader_charge_e": -1.1, "adatom's_Hirshfeld_moment_muB": 0.0, "cell's_moment_muB": 0.62, "change_in_the_work_function_eV": -0.08, "atoms_around_the_adatom_A": "P 0.00 0.00 0.00; W 1.57 -1.57 -1.11; W 1.73 1.46 -1.07; W -1.46 -1.73 -1.07; W -1.62 1.62 -1.04; W 0.05 -0.05 -2.60; W 0.09 3.09 -2.57; W -3.09 -0.09 -2.57; W 3.22 -0.06 -2.53; W 0.06 -3.22 -2.53"}, "saddle of the hop in the easiest direction": {"energy_over_the_lowest_site_eV": 1.912, "place": "a bridge", "nearest_neighbours_A": "2 W at 2.37", "height_over_the_clean_slab's_outermost_atom_A": 1.8, "most_displaced_atom_of_the_slab": "W, by 0.17 Å", "adatom's_Bader_charge_e": -0.78, "adatom's_Hirshfeld_moment_muB": 0.0, "change_in_the_work_function_eV": 0.09, "adatom's_rough_share_of_the_motion_along_the_path": 0.97, "atoms_around_the_adatom_A": "P 0.00 0.00 0.00; W -0.15 1.61 -1.73; W 0.16 -1.61 -1.73; W -1.57 -0.03 -3.33; W 1.57 0.03 -3.33; W -2.92 1.40 -1.80; W 2.92 -1.40 -1.80; W -3.36 -1.44 -1.81; W 3.36 1.44 -1.81"}, "saddle of the hop in another direction": {"energy_over_the_lowest_site_eV": 1.923, "place": "a bridge", "nearest_neighbours_A": "2 W at 2.34", "height_over_the_clean_slab's_outermost_atom_A": 1.9, "most_displaced_atom_of_the_slab": "W, by 0.12 Å", "adatom's_Bader_charge_e": -0.74, "adatom's_Hirshfeld_moment_muB": 0.0, "cell's_moment_muB": 0.33, "change_in_the_work_function_eV": 0.13, "adatom's_rough_share_of_the_motion_along_the_path": 0.99, "atoms_around_the_adatom_A": "P 0.00 0.00 0.00; W -1.47 -0.19 -1.81; W 1.47 0.19 -1.81; W 0.02 -1.59 -3.36; W -0.02 1.59 -3.36; W -1.81 -2.97 -1.89; W 1.81 2.97 -1.89"}}, "clean_surface": {"work_function_eV": {"r²SCAN+rVV10": 4.43, "PBEsol": 4.42, "RPBE": 4.17}, "top_layer's_d_band_centre_from_the_Fermi_level_eV": {"r²SCAN+rVV10": {"W": 0.11}}, "largest_Hirshfeld_moment_of_an_atom_muB": {"r²SCAN+rVV10": 0.47, "PBEsol": 0.0, "RPBE": 0.0}}, "free_atom": {"moment_muB": {"r²SCAN+rVV10": 3.0, "PBEsol": 3.0, "RPBE": 3.0}}, "notes_on_the_results": {"doubts": ["For the clean slab, the program warned in r²SCAN+rVV10 that a lower electronic state was seen but not reached.", "The clean slab is magnetic in r²SCAN+rVV10 (up to 0.47 μB on an atom), but not in PBEsol and RPBE. That magnetism may be an error of the functional, which its values then carry."]}, "run_times": ["r²SCAN+rVV10 relaxation of a bulk metal in the DFT code (1 atoms): 9 s on 8 vCPUs (AMD EPYC).", "r²SCAN+rVV10 relaxation of a clean slab (96 atoms): 1,709 s on 16 vCPUs (AMD EPYC).", "search for sites and paths on the learned potential PET-MAD-S v1.6.0 (97 atoms): 145 s on 8 vCPUs (AMD EPYC).", "r²SCAN+rVV10 single points that steer the search in the DFT code, 4 runs (97 atoms): 148 to 540 s each on 16 vCPUs (AMD EPYC 9755, Intel Xeon, Intel Xeon Platinum 8488C).", "search for sites and paths on the learned potential PET-OMat-S v1.0.0, corrected to the DFT points so far, 4 runs (97 atoms): 161 to 345 s each on 8 vCPUs (AMD EPYC, Intel Xeon).", "r²SCAN+rVV10 points that settle a minimum, and its search for lower states, in the DFT code (97 atoms): 3,100 s on 16 vCPUs (AMD EPYC).", "r²SCAN+rVV10 points that settle a saddle, and its search for lower states, in the DFT code, 2 runs (97 atoms): 6,745 s each on 16 vCPUs (AMD EPYC, Intel Xeon).", "r²SCAN+rVV10 single point of a clean slab, with the search for lower states, in the DFT code (96 atoms): 4,902 s on 16 vCPUs (AMD EPYC).", "r²SCAN+rVV10 states of a free atom in the DFT code (1 atoms): 36 s on 8 vCPUs (AMD EPYC).", "r²SCAN+rVV10 single points for the adatom's vibrations in the DFT code, 3 runs (97 atoms): 1,423 to 3,079 s each on 16 vCPUs (AMD EPYC, Intel Xeon).", "PBEsol relaxation of a bulk metal in the DFT code (1 atoms): 8 s on 8 vCPUs (AMD EPYC).", "PBEsol relaxation of a clean slab, 2 runs (96 atoms): 51 to 537 s each on 16 vCPUs (AMD EPYC).", "PBEsol single point of a clean slab, with the search for lower states, in the DFT code (96 atoms): 509 s on 16 vCPUs (AMD EPYC).", "PBEsol states of a free atom in the DFT code (1 atoms): 12 s on 8 vCPUs (AMD EPYC).", "PBEsol points that settle a minimum, and its search for lower states, in the DFT code (97 atoms): 663 s on 16 vCPUs (Intel Xeon).", "PBEsol points that settle a saddle, and its search for lower states, in the DFT code, 2 runs (97 atoms): 813 to 846 s each on 16 vCPUs (Intel Xeon).", "RPBE relaxation of a bulk metal in the DFT code (1 atoms): 7 s on 8 vCPUs (AMD EPYC).", "RPBE relaxation of a clean slab, 2 runs (96 atoms): 40 to 506 s each on 16 vCPUs (AMD EPYC).", "RPBE single point of a clean slab, with the search for lower states, in the DFT code (96 atoms): 444 s on 16 vCPUs (AMD EPYC).", "RPBE states of a free atom in the DFT code (1 atoms): 13 s on 8 vCPUs (AMD EPYC).", "RPBE points that settle a minimum, and its search for lower states, in the DFT code (97 atoms): 671 s on 16 vCPUs (AMD EPYC).", "RPBE points that settle a saddle, and its search for lower states, in the DFT code, 2 runs (97 atoms): 686 to 1,191 s each on 16 vCPUs (Intel Xeon)."]}